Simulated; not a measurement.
{"formula": "Lu2ZnS4", "space_group": "Pnma", "property": "band gap under pressure", "method": {"name": "r²SCAN, from cells of slightly less and more volume with the shape and atoms relaxed, at 0 K", "program": "dft", "known_error": "In our tests of r²SCAN on nine mostly stiff crystals without moments, the gap's dE/d ln V was on average 1.0 eV from the measured one and its dE/dP 7 meV per GPa, though a soft crystal's error per GPa can be many times that."}, "notes": ["The remaining notes are on the crystal's structure and ground state.", "The gap in r²SCAN is typically 20 to 30% too narrow, by our tests."], "values": {"gap_slope_with_pressure_meV_per_GPa": -34.7, "gap_slope_with_log_volume_eV": 2.58, "least_direct_gap_slope_with_log_volume_eV": 2.58, "hydrostatic_bulk_modulus_GPa": 74.2}, "structure": {"cell": {"a": 13.235, "b": 7.691, "c": 6.239}, "sites": [["Lu", "4a", 0, 0, 0], ["Lu", "4c", 0.235, 0.25, 0.4974], ["Zn", "4c", 0.4086, 0.25, 0.9129], ["S", "4c", 0.0714, 0.25, 0.745], ["S", "4c", 0.4099, 0.25, 0.2775], ["S", "8d", 0.168, 0.5106, 0.2434]], "relaxed_in": "r²SCAN", "starting_structure": "a calculated one from the Materials Project"}, "ground_state": {"method": "r²SCAN", "program": "dft", "energy_above_hull_meV_per_atom": 12, "band_gap_eV": 2.7, "magnetic_order": "none"}, "notes_on_the_results": {"notes": ["With 2% less and more volume (steps of 0.02 in ln V), and the shape and atoms relaxed, the pressure changes by +1.54 and −1.42 GPa, which is a bulk modulus of 74.2 GPa. Each 1% of volume changes a by 0.38%, b by 0.36% and c by 0.27%.", "The r²SCAN gap changes by −54 meV when squeezed and by +49 meV when stretched, so dE/d ln V is 2.58 eV and dE/dP is −34.7 meV per GPa.", "The gap stays direct, so the least direct gap has nearly the same slope."]}, "run_times": {"this_property": ["r²SCAN relaxation in a fixed cell, 6 runs (28 atoms, 72 k-points): from 11 s (1 step) to 45 s (4 steps) on 16 vCPUs, summing to 2.9 min.", "r²SCAN single point with band energies, 3 runs (28 atoms, 18 k-points, bands at 33 k-points): 11 to 30 s each on 16 vCPUs, summing to 62 s.", "Together these used 62 vCPU-minutes."]}}